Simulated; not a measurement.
{"material": "amorphous Sb₂₇Ge₂₀Se₅₃", "nominal_atomic_percent": {"Ge": 20.0, "Sb": 27.0, "Se": 53.0}, "how_its_cells_were_made": "A learned potential (a NEP) cooled 6 melts of about 100 atoms (starting temperature 1200 K) at 0.7 K/ps, under 0.3 GPa, and another, PET-MAD, annealed them. VASP, in r²SCAN+rVV10 without spin, then relaxed each glass's atoms and volume at 0 K. The melts were cooled under a load, which was chosen to bring six trial glasses near their measured densities. So fast a quench leaves more disorder than a real glass has, and the composition may really crystallise or unmix.", "cell": "Number 1 of 6. One cell's values scatter about the glass's.", "atoms_in_the_cell": {"Ge": 20, "Sb": 26, "Se": 52}, "structure": {"method": "A learned potential's quench, last relaxed in r²SCAN+rVV10 by our DFT code.", "cubic_cell_side_angstrom": 14.176, "positions_angstrom": {"Ge": [[11.49, 4.43, 6.1], [0.54, 10.59, 6.21], [1.93, 8.51, 1.48], [6.92, 3.74, 6.03], [0.9, 4.42, 6.4], [3.79, 9.84, 7.67], [9.04, 3.29, 8.25], [11.5, 2.56, 10.74], [13.87, 10.36, 2.57], [7.62, 12.04, 6.44], [6.5, 12.2, 8.62], [5.36, 1.88, 3.61], [6.0, 5.51, 4.31], [8.06, 6.17, 1.12], [11.27, 5.31, 13.84], [11.59, 12.98, 0.81], [4.91, 3.28, 13.27], [11.78, 13.47, 11.32], [4.53, 0.22, 11.58], [2.8, 0.56, 1.23]], "Sb": [[4.17, 6.47, 10.53], [0.11, 0.34, 13.4], [0.15, 3.11, 8.6], [8.33, 0.35, 11.33], [8.54, 13.69, 3.24], [2.5, 1.47, 8.34], [5.03, 10.54, 0.68], [8.74, 10.66, 13.37], [0.64, 11.6, 10.18], [0.78, 3.25, 13.35], [6.35, 9.99, 10.23], [4.37, 3.45, 7.43], [4.21, 6.8, 13.46], [11.03, 3.03, 2.34], [12.24, 10.32, 9.73], [1.5, 0.74, 5.74], [11.31, 11.76, 6.08], [13.85, 3.3, 1.86], [3.06, 5.96, 6.93], [9.09, 7.22, 5.86], [13.11, 0.93, 7.12], [5.47, 3.92, 10.02], [4.15, 12.78, 5.04], [9.98, 10.43, 3.89], [0.66, 7.49, 8.81], [9.13, 6.73, 11.32]], "Se": [[0.33, 8.21, 3.26], [8.83, 9.13, 10.23], [13.33, 5.81, 5.47], [6.83, 11.94, 12.19], [5.53, 0.6, 5.82], [2.69, 13.57, 13.34], [12.78, 9.41, 6.84], [1.11, 10.64, 0.71], [9.22, 10.28, 6.88], [7.14, 6.12, 12.85], [10.62, 7.54, 13.3], [13.18, 8.1, 10.7], [3.63, 6.03, 4.41], [1.61, 6.76, 14.12], [4.12, 8.76, 2.37], [6.06, 4.94, 1.94], [4.15, 12.23, 8.0], [12.17, 11.36, 12.31], [9.51, 4.85, 4.8], [3.05, 2.89, 0.88], [10.83, 8.04, 4.06], [11.06, 4.82, 8.36], [6.25, 11.25, 4.65], [2.42, 9.27, 9.6], [11.62, 10.52, 1.72], [4.12, 9.33, 12.77], [5.81, 8.75, 7.66], [11.34, 1.08, 12.83], [9.17, 12.95, 0.34], [12.39, 5.59, 1.74], [0.01, 11.97, 4.32], [1.73, 3.03, 4.63], [0.95, 12.38, 7.69], [13.93, 0.01, 10.46], [6.65, 0.37, 9.29], [9.48, 3.82, 0.22], [7.07, 7.66, 4.33], [0.59, 0.33, 2.04], [3.45, 2.52, 11.28], [12.58, 4.49, 12.03], [11.11, 0.09, 2.93], [1.74, 5.58, 10.3], [4.64, 13.84, 2.43], [9.13, 13.81, 5.91], [7.35, 5.24, 8.01], [7.35, 9.41, 1.04], [10.18, 13.47, 9.62], [2.51, 9.37, 5.72], [11.73, 2.22, 5.33], [9.01, 3.07, 10.79], [7.73, 1.9, 2.83], [6.08, 1.12, 13.33]]}}, "density": {"method": "The volume that VASP's r²SCAN+rVV10 gave after the learned potential's quench.", "known_error": "It was about 4% under the measured density in 32 chalcogenide glasses and films.", "g_per_cm3": 5.09}, "thermal_conductivity": {"method": "Calculated by the harmonic theory of Allen and Feldman, in r²SCAN+rVV10 without spin, by our plane-wave PAW DFT code. That relaxed the cell's atoms again at its volume, to 0.003 eV/Å, and found its force constants by perturbation theory, at 300 eV and Γ. They were interpolated to 4×4×4 wavevectors, with the long-ranged forces of the Born charges. A mode's diffusivity sums its couplings to the others by the heat flux, and we gave that sum's delta function a Gaussian's standard deviation of 0.37 meV, which is four spacings of the lower half of the modes. The modes have Bose–Einstein statistics, and the structure is frozen at every temperature. Anharmonicity, the long free paths of sound waves, any electrons' heat and a film's interfaces are left out.", "known_error": "It usually reads low, and it failed its check on changes. For about 35 chalcogenide glasses and films at room temperature, it gave a median of about 0.75 of the measured value, and 0.6 to 1.15 for eight in ten. Most bulk selenides read about 0.7, as did Ge₂Sb₂Te₅, the best-measured film, while one laboratory's films and two Te-rich glasses mostly read high. It followed the changes among bulk Ge–Ga–Se glasses, but among like tellurides it did worse than assuming none. Other temperatures are unchecked, and many such glasses soften or crystallise below 600 K.", "at_300_k_w_per_m_k": 0.167, "along_x_y_and_z_at_300_k_w_per_m_k": [0.201, 0.137, 0.161], "by_temperature_w_per_m_k": {"100 K": 0.152, "150 K": 0.16, "200 K": 0.164, "250 K": 0.166, "300 K": 0.167, "400 K": 0.168, "500 K": 0.168, "600 K": 0.168}}, "dielectric_response": {"method": "Perturbation theory in r²SCAN+rVV10 by our DFT code, on one shifted k-point, with the ions' part from the harmonic modes at Γ. One soft mode can dominate that part in a cell.", "known_error": "These weren't checked against measurements, and defect levels in a quenched cell's gap can inflate them. In 99 chalcogenide cells the electronic constant was a median 6% above that of a method in VASP, and the static one 9%. In this cell, the program warned that the k-points may be too few for this response.", "electronic_dielectric_constant": 10.7, "static_dielectric_constant": 23.3, "mean_born_charges_e": {"Ge": 2.3, "Sb": 2.18, "Se": -1.98}}, "run_times": ["r²SCAN+rVV10 relaxation, perturbation theory with a field and Allen–Feldman sums in our DFT code (98 atoms): 939 s on 16 vCPUs (AMD EPYC)."]}